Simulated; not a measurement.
{"formula": "Y6AuBr10", "space_group": "P-1", "property": "Mössbauer parameters", "of": {"nucleus": "197Au"}, "method": {"name": "r²SCAN+rVV10", "program": "dft", "known_error": "Those of linear gold(I) were 11 to 38% too small, and those of square-planar gold(III) up to 1.9 mm/s off, most of all where the measured one is near zero."}, "notes": ["Spin–orbit coupling is left out, which can move the gradients at and beside Au. In our tests it moved some heavy elements' by next to nothing, and Bi's in Bi₂Se₃ by over half.", "The line was fitted to shifts from −1.47 to +2.45 mm/s, so one outside that range may be further off."], "values": {"sites": {"Au": {"isomer_shift_mm_per_s": null, "quadrupole_splitting_mm_per_s": -0.42, "Vzz_1e21_V_per_m2": -3.87, "asymmetry": 0.27, "Vzz_axis": "at 79° to its shortest bond (to Y)"}}}, "structure": {"cell": {"a": 7.103, "b": 9.06, "c": 9.068, "alpha": 108.52, "beta": 97.13, "gamma": 105.73}, "sites": [["Y", "2i", 0.0242, 0.6859, 0.8995], ["Y", "2i", 0.1263, 0.0412, 0.7368], ["Y", "2i", 0.3889, 0.1449, 0.1849], ["Au", "1a", 0, 0, 0], ["Br", "2i", 0.0916, 0.3686, 0.8194], ["Br", "2i", 0.1895, 0.7238, 0.6292], ["Br", "2i", 0.275, 0.0872, 0.4626], ["Br", "2i", 0.3762, 0.4679, 0.2771], ["Br", "2i", 0.4477, 0.8149, 0.0911]], "relaxed_in": "r²SCAN+rVV10", "starting_structure": "a guess, made by putting other elements into another crystal's structure, and relaxing or resizing it with learned potentials"}, "ground_state": {"method": "r²SCAN+rVV10", "program": "dft", "energy_above_hull_meV_per_atom": 28, "magnetic_order": "none"}, "notes_on_the_results": {"notes": ["The parameters are for atoms at rest. Velocities are for the γ ray of 77.3 keV. The splitting has the sign of eQVzz, for the ground level's tabulated quadrupole moment Q of +547 mb (Stone, IAEA, INDC(NDS)-0833, 2021).", "At Au the isomer shift comes out as +8.48 mm/s.", "At Au, a coarser mesh of k-points changes the quadrupole splitting by 0.03 mm/s.", "By Löwdin's projections in the DFT code, Au's d orbitals hold 9.36 electrons, and dxy + dx²−y² − (dxz + dyz)/2 − dz² is +0.01, with z along the axis of Vzz. These counts move charge from anions to cations, so they compare only between sites with like neighbours, and to about 0.03 electron. A positive imbalance makes Vzz more positive, but uneven p orbitals, which aren't counted, often outweigh it.", "The isomer shift is against a source in Pt, from the density at the nucleus by a straight line that is fitted to the measured shifts of 12 sites. It misses those by nearly a fifth of their range, so the shift isn't given as a value.", "The remaining notes are on the crystal's structure and ground state.", "The ground state's Fermi level lies about 0.4 eV above a gap of about 0.4 eV, with 1 electron between them for every 17 atoms."]}, "run_times": {"this_property": ["r²SCAN+rVV10 single point with electric field gradients (17 atoms, 378 k-points): 51 s on 16 vCPUs (Intel Xeon).", "r²SCAN+rVV10 single point with electric field gradients on a coarser k-mesh as a check (17 atoms, 200 k-points): 99 s on 4 vCPUs (Intel Xeon).", "r²SCAN+rVV10 single point (17 atoms, 200 k-points): 60 s on 16 vCPUs (Intel Xeon).", "Together these used 36 vCPU-minutes."]}}